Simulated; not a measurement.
{"formula": "Cu2ZnGeSe4", "space_group": "I-42m", "property": "point defect", "of": {"defect": "Al on Ge's site"}, "method": {"name": "r²SCAN supercell at one k-point, searched from several starting structures in PBEsol, corrected for its size, and set against HSE06's band edges, with the energies of the states that are stable or nearly so from a larger supercell of 128 atoms", "program": "VASP 6.6.1, with our DFT code for the band edges and the permittivity, and pydefect 0.10.1 for the correction", "known_error": "Twenty-four acceptors' levels were 0.26 eV from measured ones on average, and mostly too deep; formation energies were 0.5 eV off for Schottky and Frenkel pairs, nearly all in halides, and a like calculation of neutral oxygen vacancies was 0.8 eV off; those tests had no larger supercell and no host whose gap r²SCAN closes."}, "notes": ["Only the nearest neighbours are listed, so longer bonds may be left out.", "The remaining notes are on the crystal's structure and ground state.", "Another structure of this formula, one from our own calculations in space group I-4, lies 5 meV per atom below the crystal.", "r²SCAN puts Cu's and Ag's filled d levels too high, so such a compound's gap is typically 0.6 to 1.1 eV too narrow, and can close."], "caution": "Some of these results are doubtful; see the notes after them.", "structure": {"cell": {"a": 5.58, "c": 11.187}, "sites": [["Cu", "4d", 0, 0.5, 0.25], ["Zn", "2a", 0, 0, 0], ["Ge", "2b", 0, 0, 0.5], ["Se", "8i", 0.2451, 0.2451, 0.3709]], "relaxed_in": "r²SCAN", "starting_structure": "a calculated one from the Materials Project"}, "values": {"host_band_gap_eV": 0.8, "stable_charges": [0, -1], "transition_levels": [{"charges": "0/-1", "above_valence_band_eV": 0.04, "below_conduction_band_eV": 0.76, "kind": "shallow acceptor"}], "formation_energy_with_fermi_level_at_valence_band_top_eV": {"0": 0.69, "-1": 0.73}, "formation_energy_with_fermi_level_in_mid_gap_eV": 0.33, "growth_for_these_energies": {"favours_the_defect": "most", "chemical_potentials_from_elements_at_0_K_eV": {"Al": -1.91, "Ge": 0.0}, "in_equilibrium_with": ["the phases into which the crystal would decompose, in its place", "elemental Ge", "solid ZnSe from the Materials Project", "solid Cu₅Ge₂Se₇ (structure by analogy)", "solid ZnAl₂Se₄ from the Materials Project"]}}, "ground_state": {"method": "r²SCAN", "program": "our DFT code", "energy_above_hull_meV_per_atom": 8, "magnetic_order": "none"}, "notes_on_the_results": {"notes": ["Charges from +1 to −1 were calculated, in a supercell of 48 atoms whose images lie 10.4 Å apart. There, at one mean-value k-point, away from Γ, VASP relaxed seven defect structures with PBEsol, and then, with r²SCAN, the best at each charge that the defect held. A relaxation stops, often at its first step in the second functional, once it is predicted to gain under 4 meV more in the first or 8 meV in the second, and that gain is counted. One that runs out of steps may have up to 50 meV left. The size correction (after Kumagai and Oba) uses a static permittivity of 12.8 to 13.3 by axis, from our DFT code's perturbation theory with r²SCAN. That functional gives this crystal a direct gap of only 0.09 eV, so the permittivity is a rough one, from a coarse k-mesh that avoids the points of high symmetry.", "Aligned by the mean electrostatic potential, HSE06's valence-band top lies 0.54 eV below r²SCAN's, and its conduction-band bottom 0.16 eV above r²SCAN's, whose gap is 0.10 eV with the supercell's settings. Unless it is said below, a deep level stays put while those edges move, so its depth changes by that edge's shift.", "With r²SCAN, VASP also relaxed the states that are stable or nearly so in a larger supercell, of 128 atoms whose images lie 15.8 Å apart, and corrected them likewise. That changed their energies by −0.18 eV at 0 and −0.01 eV at −1. The results include those changes, while the structures and any other state's energy are the first cell's. Counting from the valence-band top, the first cell alone gave (0/−1) shallow, about 0.04 eV from the valence-band top by a hydrogen-like model.", "The level (0/−1) is shallow: no deeper state of its hole was found by a search that began in PBEsol, and a hydrogen-like model with a calculated band mass of 0.5 free-electron masses binds it by roughly 0.04 eV.", "At a charge of −1, it has 4 Se at 2.39 Å, where Ge had 4 Se at 2.41 Å.", "These energies put the crystal 8 meV per atom above its competing phases of other formulas, which is within the functional's error, so it is taken as level with them, which narrows the chemical potentials' range or fixes them.", "With the Fermi level less than 0.08 eV below the conduction-band bottom its energy is below zero, so it would form until it had pushed the Fermi level back."]}, "run_times": {"this_property": ["Our DFT code, r²SCAN single point (8 atoms, 75 k-points): 7 s on 4 vCPUs (AMD EPYC).", "Our DFT code, HSE06 single point with band energies, 2 runs (8 atoms, 5×5×5 k-mesh): 74 s (bands at 2 k-points) and 80 s (bands at 3 k-points) on 16 vCPUs (AMD EPYC).", "Our DFT code, HSE06 single point (8 atoms, 5×5×5 k-mesh): 39 s on 16 vCPUs (AMD EPYC).", "Our DFT code, r²SCAN single point with band energies (8 atoms, 147 k-points, bands at 4 k-points): 9 s on 4 vCPUs (AMD EPYC).", "Our DFT code, r²SCAN DFPT permittivity and Born charges with their ground state (8 atoms, 75 k-points): 11 min on 4 vCPUs (AMD EPYC).", "Our DFT code, r²SCAN DFPT Γ-point phonons with their ground state (8 atoms, 75 k-points): 12 min on 16 vCPUs (AMD EPYC).", "pydefect, finite-size charge corrections, 7 runs: 2 to 3 s each on 4 vCPUs (AMD EPYC), summing to 17 s.", "Its runs, timed or not, include those on the perfect crystal, and any on an element, but not those behind its hull of competing phases."]}}